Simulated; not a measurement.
{"formula": "LiNiF4", "space_group": "C2/m", "property": "orbital make-up of the electronic states", "method": {"name": "r²SCAN+U (U = 2.4 eV on Ni), with Löwdin's projections of the states", "program": "our DFT code", "known_error": "In our tests on eleven compounds of Cr to Ni, VASP's U, which acts on other orbitals than our DFT code's, gave the d states 1 to 9 points more of the valence edge, in one made the lowest empty state another band's, and moved the d states' centre up by up to 0.4 eV and the anion's p down by up to 0.6 in the five where those were compared, while another choice of orbitals often changes a share by 10 to 60% of itself."}, "notes": ["Our DFT code projects the states on free atoms' orbitals, made orthogonal by Löwdin's method, and our own script averages over energy, so counts and shares are approximate.", "A shell's centre is the mean energy of the middle 80% of its filled states, over all its element's atoms, and its marks are the means around their 10% and 90% points. Its count includes its share of the bonds, so a formally empty shell has one too.", "What a shell has below the lowest energy that is counted, as in the 2s bands of N, O and F, is left out, so its count can be short.", "Energies are from the valence-band top, and states are counted down to −12 eV. A shell may have gaps between its marks, so its centre is a mean and needn't be a level. Weight in a distant band can pull a mark far out, and the centre too.", "The U lowers the filled states of the shell that it acts on and raises the empty ones, so these figures depend on its size.", "The shares of the highest filled and the lowest empty state are means over any states that are degenerate with them. Those within 0.3 eV can differ, since a flatter band nearby can outweigh that state.", "The rest of the states lies in shells that aren't named, such as most elements' outer s, or in no orbital, as between the atoms. Most metals' empty p shells aren't projected on, so their neighbours' counts and shares take in part of that weight.", "The remaining notes are on the crystal's structure and ground state.", "In our tests on five chlorides and bromides, the gap in r²SCAN with a U was up to 1.5 eV too narrow. We have tested no fluoride, whose gap may be several eV too narrow.", "r²SCAN+U can choose the wrong magnetic order, or give one to a crystal that really has none."], "caution": "The crystal's structure or ground state is in some doubt; see the notes after the results.", "structure": {"cell": {"a": 6.612, "b": 6.144, "c": 2.981, "beta": 92.84}, "sites": [["Li", "2a", 0, 0, 0], ["Ni", "2d", 0, 0.5, 0.5], ["F", "4h", 0, 0.2098, 0.5], ["F", "4i", 0.3124, 0, 0.0219]], "relaxed_in": "r²SCAN+U (U = 2.4 eV on Ni)", "starting_structure": "a calculated one, made by putting other elements into a structure from the Materials Project or the Crystallography Open Database and relaxing it with the learned potential PET-OMat"}, "values": {"filled_shells": {"Ni 3d": {"electrons_per_atom": 7.9, "centre_eV": -2.84, "lower_mark_eV": -5.0, "upper_mark_eV": -0.5}, "F 2p": {"electrons_per_atom": 5.6, "centre_eV": -2.32, "lower_mark_eV": -4.6, "upper_mark_eV": -0.6}}, "shares_within_0.3_eV_of_the_valence_band_top_percent": {"F 2p": 65, "Ni 3d": 33, "the rest": 1}, "shares_within_0.3_eV_of_the_conduction_band_bottom_percent": {"Ni 3d": 55, "F 2p": 42, "the rest": 3}, "shares_of_the_highest_filled_state_percent": {"F 2p": 66, "Ni 3d": 33, "the rest": 1}, "shares_of_the_lowest_empty_state_percent": {"Ni 3d": 57, "F 2p": 38, "the rest": 4}}, "ground_state": {"method": "r²SCAN+U", "program": "our DFT code", "energy_above_hull_meV_per_atom": 8, "magnetic_order": "antiferromagnetic"}, "notes_on_the_results": {"notes": ["The remaining notes are on the crystal's structure and ground state.", "The electrons with a U may settle in several states, and this is the lowest that a search found in this cell."]}, "run_times": {"this_property": ["Our DFT code, r²SCAN+U single point with density of states (12 atoms, 6×6×6 k-mesh, 13×13×13 k-mesh for the density of states, spin-polarised): 1.9 min on 16 vCPUs (Intel Xeon)."]}}